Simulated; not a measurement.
{"formula": "Mg3ZnO4", "space_group": "P4/mmm", "property": "electronic permittivity and Born charges", "method": {"name": "HSE06 perturbation theory, with the ions held, on the structure from r²SCAN", "program": "dft", "known_error": "In our tests of HSE06 on 19 crystals without moments, the electronic permittivity was typically 2% from the measured one, and at worst 35% too low."}, "notes": ["The indices and the reflectance, at normal incidence, hold well below the gap and above the vibrations, and the polarisability is by Clausius and Mossotti's relation. A single permittivity is a mean over directions, and the single index and the reflectance follow from the mean electronic permittivity. The principal indices are listed lowest first, and the birefringence is their spread.", "Tensors have x along a and y in the plane of a and b, and a Born tensor is that of the atom at its site's listed position, with a row for each direction of the field. An element's sites are numbered in the structure's order.", "The structure's stability wasn't tested in HSE06.", "The remaining notes are on the crystal's structure and ground state.", "The gap in r²SCAN is typically 20 to 30% too narrow, by our tests."], "structure": {"cell": {"a": 2.987, "c": 8.439}, "sites": [["Mg", "1a", 0, 0, 0], ["Mg", "2h", 0.5, 0.5, 0.2505], ["Zn", "1b", 0, 0, 0.5], ["O", "1c", 0.5, 0.5, 0], ["O", "1d", 0.5, 0.5, 0.5], ["O", "2g", 0, 0, 0.2476]], "relaxed_in": "r²SCAN", "starting_structure": "a calculated one from the Alexandria database"}, "values": {"electronic_permittivity": 3.31, "refractive_index": 1.82, "principal_refractive_indices": [1.81, 1.824, 1.824], "birefringence": 0.014, "reflectance_below_the_gap": 0.084, "electronic_polarisability_Å3_per_formula_unit": 7.82, "electronic_permittivity_tensor": [[3.33, 0, 0], [0, 3.33, 0], [0, 0, 3.27]], "born_charges_e": [{"site": "Mg1", "mean": 2.05, "tensor": [[1.99, 0, 0], [0, 1.99, 0], [0, 0, 2.17]]}, {"site": "Mg2", "mean": 2.01}, {"site": "Zn", "mean": 2.3, "tensor": [[2.37, 0, 0], [0, 2.37, 0], [0, 0, 2.14]]}, {"site": "O1", "mean": -2.06, "tensor": [[-2.0, 0, 0], [0, -2.0, 0], [0, 0, -2.17]]}, {"site": "O2", "mean": -2.21, "tensor": [[-2.43, 0, 0], [0, -2.43, 0], [0, 0, -1.76]]}, {"site": "O3", "mean": -2.05, "tensor": [[-1.97, 0, 0], [0, -1.97, 0], [0, 0, -2.21]]}]}, "ground_state": {"method": "r²SCAN", "program": "dft", "energy_above_hull_meV_per_atom": 24, "magnetic_order": "none"}, "run_times": {"this_property": ["HSE06 single point (8 atoms, 32 k-points): 6 s on 16 vCPUs (AMD EPYC).", "HSE06 DFPT permittivity and Born charges with their ground state (8 atoms, 32 k-points, 128-point k-mesh for the field's response in a reduced basis, 400-point k-mesh for the sum of the electric susceptibility, 32-point k-mesh for the exact exchange in that response): 4.5 min on 16 vCPUs (AMD EPYC).", "Together these used 74 vCPU-minutes."]}}